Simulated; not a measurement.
{"material": "amorphous Sn₅₆Si₂₀Mg₁₉Ga₅ oxide", "nominal_atomic_percent": {"Ga": 1.8, "Mg": 6.82, "O": 64.09, "Si": 7.18, "Sn": 20.11}, "how_its_cells_were_made": "The learned potential PET-MAD-S 1.6 cooled 6 melts of about 99 atoms (starting temperature 3200 to 3700 K) at 71 to 82 K/ps, with its pressure corrected to DFT's, to 45% of their starting temperature, and then to 300 K in a few ps. VASP, in r²SCAN+rVV10 without spin, then relaxed each glass's atoms and volume at 0 K. Springs kept the hot anions from pairing. So fast a quench leaves more disorder than a real glass has, and the composition may really crystallise or unmix.", "cells": 6, "density": {"method": "The volume that VASP's r²SCAN+rVV10 gave after the learned potential's quench.", "known_error": "It was 4% from the measured density (root mean square) in 45 oxide glasses and dense films.", "g_per_cm3": 5.21}, "thermal_conductivity": {"method": "Calculated by the harmonic theory of Allen and Feldman, in r²SCAN+rVV10 without spin, by our plane-wave PAW DFT code. That relaxed each cell's atoms again at its volume, to 0.003 eV/Å, and found its force constants by perturbation theory, at 500 eV and Γ. They were interpolated to 4×4×4 wavevectors, with the long-ranged forces of the Born charges. A mode's diffusivity sums its couplings to the others by the heat flux, and we gave that sum's delta function a Gaussian's standard deviation of 1.2 meV, which is four spacings of the lower half of the modes. The modes have Bose–Einstein statistics, and the structure is frozen at every temperature. Anharmonicity, the long free paths of sound waves, any electrons' heat and a film's interfaces are left out.", "known_error": "It usually reads low, and it failed its check on films. For about 55 bulk oxide glasses at room temperature, it gave a median 0.8 of the measured value, and 0.65 to 1.1 for eight in ten. About a quarter of those were measured as diffusivities, which we multiplied by our own heat capacities. For 19 oxide and nitride films the median was 0.8 too, but that range was 0.5 to 1.6, and it predicted the changes between one laboratory's films no better than assuming none. In–Zn and In–Ga–Zn oxides read 0.45 to 0.75, and no oxide of Hf or Zr could be checked. Other temperatures are nearly unchecked, and the cold values can be much lower still, as Si₃N₄'s was at 100 K.", "numerical_tests": "In tests on three to fourteen oxide cells each, other k-points, a higher cutoff or HSE06 moved the value at 300 K by under 2%. Twice the atoms moved Al₂O₃'s by 2%, and SiO₂'s by −1 ± 8%. VASP's force constants, with our own sum, agreed within 3% in two cells.", "cautions": ["Some of these results are doubtful; see the notes after them."], "at_300_k_w_per_m_k": 0.771, "its_standard_error_over_the_cells": 0.02, "by_cell_at_300_k_w_per_m_k": {"1": 0.816, "2": 0.839, "3": 0.753, "4": 0.764, "5": 0.787, "6": 0.666}, "thermal_diffusivity_at_300_k_mm2_per_s": 0.324, "by_temperature_w_per_m_k": {"100 K": 0.409, "150 K": 0.556, "200 K": 0.655, "250 K": 0.723, "300 K": 0.771, "400 K": 0.83, "500 K": 0.862, "600 K": 0.882}, "notes_on_the_results": {"cautions": ["In cell 4, some interpolated modes away from Γ are imaginary, and are left out."]}}, "minimum_thermal_conductivity": {"method": "Cahill and Pohl's formula, for comparison, with the speeds of sound from Voigt's averages of VASP's r²SCAN+rVV10 elastic constants. For those a learned potential proposed how the ions follow a strain.", "known_error": "For about 75 oxides and nitrides, the value at 300 K was a median 1.0 times the measured one, and 0.7 to 1.6 for eight in ten. Such cells' Young's moduli average about a fifth under the measured ones, so the speeds are probably a tenth low.", "longitudinal_and_transverse_speeds_km_per_s": [5.36, 2.8], "at_300_k_w_per_m_k": 1.0, "at_high_temperature_w_per_m_k": 1.1}, "thermodynamics": {"method": "Our harmonic sums over the same r²SCAN+rVV10 modes of our DFT code, at constant volume.", "known_error": "They weren't checked against measurements. They leave out anharmonicity, expansion, the glass transition and the configurational entropy.", "heat_capacity_j_per_g_k": {"100 K": 0.179, "150 K": 0.275, "200 K": 0.352, "250 K": 0.412, "300 K": 0.457, "400 K": 0.518, "500 K": 0.554, "600 K": 0.576}, "vibrational_entropy_at_300_k_j_per_k_and_mole_of_atoms": 18.0, "zero_point_energy_mev_per_atom": 76.8}, "vibrations": {"method": "Our sums over the same harmonic r²SCAN+rVV10 modes and Allen–Feldman diffusivities of our DFT code, with the cells pooled. A participation ratio is 1 where all atoms share a mode's energy equally.", "known_error": "They weren't checked against measurements. In four cells of various glasses, VASP's wavenumbers agreed within about 5 cm⁻¹ (root mean square). So small a cell describes the lowest band poorly, and overstates a localised mode's participation ratio.", "columns": ["per cent of the modes", "their mean diffusivity in mm²/s", "per cent of the conductivity at 300 K", "their mean participation ratio at Γ", "per cent of the infrared intensity at Γ, by the Born charges of every cell"], "by_wavenumber_per_cm": {"0 to 100": [7.0, 0.663, 19.8, 0.24, 0.9], "100 to 200": [17.2, 0.424, 30.2, 0.34, 4.6], "200 to 300": [16.5, 0.331, 21.0, 0.4, 10.8], "300 to 400": [13.5, 0.246, 11.5, 0.35, 13.5], "400 to 500": [11.9, 0.22, 7.8, 0.3, 15.2], "500 to 600": [11.3, 0.197, 5.6, 0.25, 14.2], "600 to 700": [8.3, 0.155, 2.6, 0.16, 11.4], "700 to 800": [5.1, 0.097, 0.8, 0.09, 6.0], "800 to 900": [3.2, 0.049, 0.2, 0.06, 6.2], "900 to 1000": [3.4, 0.098, 0.3, 0.07, 10.0], "1000 to 1100": [2.3, 0.087, 0.1, 0.05, 6.2], "1100 to 1200": [0.3, 0.034, 0.0, 0.03, 1.1]}}, "dielectric_response": {"method": "Perturbation theory in r²SCAN+rVV10 by our DFT code, on a shifted 2×2×2 mesh, with the ions' part from the harmonic modes at Γ. One soft mode can dominate that part in a cell, so these are medians over every cell.", "known_error": "These weren't themselves checked against measurements. In 356 oxide cells both constants were a median 2% above those of a method in VASP, whose static constant erred by about 25% against measured oxides. That one was 1.6 to 1.8 times too high for five of nine films with much La or Zr, and only 0.4 to 0.6 of the four highest measured constants, those of Nb₂O₅, SrTa₂O₆, LaLuO₃ and a bismuth borate.", "electronic_dielectric_constant": 3.61, "static_dielectric_constant": 12.4, "mean_born_charges_e": {"Ga": 2.98, "Mg": 2.16, "O": -1.94, "Si": 3.35, "Sn": 3.98}}, "run_times": ["r²SCAN+rVV10 relaxation, perturbation theory with a field and Allen–Feldman sums in our DFT code, 6 runs (98 to 100 atoms): 495 to 641 s each on 16 vCPUs (AMD EPYC)."]}